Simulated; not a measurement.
{"formula": "CuGaTeSe", "space_group": "Cc", "property": "lattice thermal conductivity", "of": {"temperature_K": 600}, "method": {"name": "the phonons' Boltzmann equation with three-phonon, four-phonon and isotope scattering, and wave-like tunnelling between branches, on forces from r²SCAN+rVV10", "program": "The DFT code, phono3py 4.13 and FourPhonon 1.3, with our own scripts for the force constants", "known_error": "In our test of r²SCAN near 300 K on 44 crystals that are bonded in three dimensions, it lay typically 13% above single crystals' measured values and 50% above polycrystals', and one in ten was off by a factor of 2."}, "notes": ["Te and Se are ordered here on sites with like surroundings, over which a real sample may mix them at random. The conductivity is the ordered model's. Scattering by disorder is left out, so the disordered alloy's may be several times lower, above all where it mixes unlike masses.", "The conductivity is a mean over directions, for the perfect lattice as it is at 0 K, whether or not that survives to this temperature.", "The force constants were fitted to the forces in 178 randomly displaced supercells, with Born charges found by perturbation theory with r²SCAN.", "The strongest bonds set the cubic forces' share, which says little of a loosely held atom.", "The carriers' medians are weighted by the heat that each mode carries, and that of the free path needn't be the product of the other two. These medians follow whichever modes still carry the heat, so more scattering can raise them.", "Branches are counted from the lowest at each wavevector.", "The phonons' mesh has 1,458 wavevectors, and a listed mode's share of the heat is that of all its equivalent wavevectors together. The modes nearest Γ also stand for the longer waves that the mesh misses, so their shares, and those of the lowest frequencies, depend on the mesh. The four-phonon rates are sampled at random, so the lifetime and share of a mode that is scattered mostly that way can be far off.", "Tunnelling between branches is in the conductivity, and is left out of the shares of the heat and of the medians.", "The grains' walls are taken to scatter every phonon. The values by axis within one grain have the bulk crystal's tunnelling.", "Wavevectors q are in the reciprocal axes of the conventional cell.", "The values leave out spin–orbit coupling.", "The remaining notes are on the crystal's structure and ground state.", "r²SCAN+rVV10 puts Cu's and Ag's filled d levels too high, so such a compound's gap is typically 0.6 to 1.1 eV too narrow, and can close."], "structure": {"cell": {"a": 8.189, "b": 8.187, "c": 7.026, "beta": 125.01}, "sites": [["Cu", "4a", 0, 0.138, 0], ["Ga", "4a", 0.0242, 0.3854, 0.4995], ["Te", "4a", 0.1337, 0.1195, 0.7503], ["Se", "4a", 0.1417, 0.3725, 0.2492]], "relaxed_in": "r²SCAN+rVV10", "starting_structure": "a calculated one from the Open Quantum Materials Database"}, "values": {"conductivity_W_per_m_K": 4.0, "conductivity_by_axis_W_per_m_K": {"a": 3.9, "b": 3.7, "c": 4.1}, "principal_conductivities_W_per_m_K": [3.7, 3.9, 4.3], "isotopically_pure_conductivity_W_per_m_K": 4.0, "conductivity_in_100_nm_grains_W_per_m_K": 2.3, "conductivity_by_axis_within_one_100_nm_grain_W_per_m_K": {"a": 2.3, "b": 2.2, "c": 2.3}, "frequency_below_which_heat_is_carried_in_100_nm_grains_cm-1": {"50%": 45, "90%": 97}, "percent_of_heat_by_the_lowest_three_branches_in_100_nm_grains": 70, "lattice_thermal_diffusivity_mm2_per_s": 2.3, "isochoric_heat_capacity_MJ_per_m3_K": 1.7, "heat_carriers": {"median_free_path_nm": 61, "median_speed_km_per_s": 2.2, "median_lifetime_ps": 26, "percent_of_heat_capacity_that_carries_half_the_heat": 0.64}, "frequency_below_which_heat_is_carried_cm-1": {"50%": 34, "90%": 77}, "percent_of_heat_by_frequency_cm-1": {"0 to 20": 23, "20 to 40": 35, "40 to 60": 24, "60 to 80": 8, "80 to 100": 4, "100 to 120": 3, "over 120": 2}, "percent_of_heat_by_branch": {"1": 32, "2": 28, "3": 22, "4": 1, "5": 2, "6": 3, "7 to 24": 11}, "modes_that_carry_the_most_heat": [{"branch": 3, "at": "q = (0, 1/9, 0)", "equivalent_wavevectors": 2, "frequency_cm-1": 19, "speed_km_per_s": 4.2, "lifetime_ps": 110, "percent_of_heat": 2.4}, {"branch": 3, "at": "q = (1/9, 1/9, −1/9)", "equivalent_wavevectors": 4, "frequency_cm-1": 30, "speed_km_per_s": 4.1, "lifetime_ps": 52, "percent_of_heat": 2.1}, {"branch": 1, "at": "q = (1/9, 0, 0)", "equivalent_wavevectors": 2, "frequency_cm-1": 11, "speed_km_per_s": 2.1, "lifetime_ps": 300, "percent_of_heat": 2.1}, {"branch": 3, "at": "q = (1/9, 1/9, 0)", "equivalent_wavevectors": 4, "frequency_cm-1": 30, "speed_km_per_s": 4.1, "lifetime_ps": 50, "percent_of_heat": 2.0}, {"branch": 1, "at": "q = (1/9, 1/9, 0)", "equivalent_wavevectors": 4, "frequency_cm-1": 15, "speed_km_per_s": 2.4, "lifetime_ps": 130, "percent_of_heat": 1.9}, {"branch": 3, "at": "q = (1/9, 0, 0)", "equivalent_wavevectors": 2, "frequency_cm-1": 25, "speed_km_per_s": 4.4, "lifetime_ps": 62, "percent_of_heat": 1.8}, {"branch": 1, "at": "q = (1/9, 1/9, −1/9)", "equivalent_wavevectors": 4, "frequency_cm-1": 15, "speed_km_per_s": 2.5, "lifetime_ps": 120, "percent_of_heat": 1.8}, {"branch": 2, "at": "q = (1/9, 0, −1/9)", "equivalent_wavevectors": 2, "frequency_cm-1": 11, "speed_km_per_s": 2.1, "lifetime_ps": 240, "percent_of_heat": 1.7}], "heat_capacity_weighted_anharmonic_linewidth_percent_of_frequency": 3.9, "that_linewidth_without_four_phonon_scattering_percent": 2.0, "cubic_forces_at_classical_thermal_displacements_percent_of_harmonic": 29, "four_phonon_percent_of_heat_carrying_phonons_scattering": 22, "tunnelling_percent_of_conductivity": 4}, "ground_state": {"method": "r²SCAN+rVV10", "program": "dft", "energy_above_hull_meV_per_atom": 14, "magnetic_order": "none"}, "notes_on_the_results": {"notes": ["The direction of the lowest principal value lies along b.", "The conductivity would be 29% higher without four-phonon scattering, and 1% lower in the relaxation-time approximation.", "Our own correction for the longest sound waves, which phono3py's mesh samples poorly, gives 13% of the conductivity.", "Tunnelling isn't calculated again for the mean values without four-phonon scattering, with one isotope of each element and in grains, but is held at 0.14 W/(m K).", "By the fitted force constants, the lowest optical mode at Γ is 62 cm⁻¹, moving the atoms mostly along b, with 41% of its kinetic energy on Cu, 31% on Te, 17% on Se and 11% on Ga; and the lowest mode of the waves that double the cell, at q = (1, 0, 1/2), is 47 cm⁻¹, with 39% of its kinetic energy on Te, 29% on Cu, 17% on Se and 14% on Ga.", "A separate calculation of its harmonic spectrum, by frozen waves, found no imaginary mode at its own wavevectors."]}, "run_times": {"this_property": ["Drawing of randomly displaced supercells: 1 s on 4 vCPUs (AMD EPYC).", "r²SCAN+rVV10 single point, 142 runs: from 10 s (32 atoms, 2×2×2 k-mesh) to 29 s (40 atoms, 16 k-points) on 16 vCPUs, summing to 38 min.", "r²SCAN+rVV10 single point, 40 runs (24 atoms): from 19 s (9 k-points) to 34 s (12 k-points) on 4 vCPUs (AMD EPYC), summing to 18 min.", "r²SCAN DFPT permittivity and Born charges with their ground state (8 atoms, 200 k-points, further k-points of its own for the field's response): 4.3 min on 16 vCPUs (AMD EPYC).", "phono3py and FourPhonon, phonon Boltzmann transport with three-phonon scattering and randomly sampled four-phonon processes, after a fit of force constants to given forces (8 atoms, 1,458 three-phonon q-points): 4.8 min on 16 vCPUs (Intel Xeon).", "Together these used 14 vCPU-hours."]}}